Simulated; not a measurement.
{"formula": "BiFeO3", "space_group": "C2/c", "property": "lattice thermal conductivity", "of": {"temperature_K": 300}, "method": {"name": "the phonons' Boltzmann equation with three-phonon, four-phonon and isotope scattering but none by spins, and wave-like tunnelling between branches, on forces from r²SCAN+U", "program": "The DFT code, phono3py 4.13 and FourPhonon 1.3, with our own scripts for the force constants", "known_error": "In our test of r²SCAN near 300 K on 7 crystals with such strongly damped phonons, it was typically a factor of 1.4 from the measured value, and mostly too low. None of those was a metal or a magnet, or held hydrogen."}, "notes": ["The crystal is taken as perfectly ordered, and any mixing of its elements on one kind of site, as in a solid solution, would usually lower the conductivity, and greatly if their masses differ widely.", "The conductivity is a mean over directions, for the perfect lattice as it is at 0 K, whether or not that survives to this temperature.", "The force constants were fitted to the forces in 70 randomly displaced supercells, with Born charges found by perturbation theory with PBEsol+U, on the crystal as relaxed in that, with a U of 3.5 eV on Fe.", "The forces are those of the ferrimagnetic state that was calculated, at 0 K. Heat that the spins carry is left out, and so is their scattering of phonons. That scattering would lower the lattice's part, above all where the spins are disordered. In our test at 300 K, MnF₂, MnO and MnTe, and NiO and Fe₂O₃ with a U, came out at 0.7 to 1.4 times their measured conductivities, but Cr₂O₃ at 3.4 times.", "The strongest bonds set the cubic forces' share, which says little of a loosely held atom.", "The carriers' medians are weighted by the heat that each mode carries, and that of the free path needn't be the product of the other two. These medians follow whichever modes still carry the heat, so more scattering can raise them.", "Branches are counted from the lowest at each wavevector.", "The phonons' mesh has 350 wavevectors, and a listed mode's share of the heat is that of all its equivalent wavevectors together. The modes nearest Γ also stand for the longer waves that the mesh misses, so their shares, and those of the lowest frequencies, depend on the mesh. The four-phonon rates are sampled at random, so the lifetime and share of a mode that is scattered mostly that way can be far off.", "Tunnelling between branches is in the conductivity, and is left out of the shares of the heat and of the medians.", "An element's sites are numbered in the order in which the structure lists them.", "The heat capacity and the diffusivity too are the vibrations' alone.", "Wavevectors q are in the reciprocal axes of the conventional cell.", "The vibrations are calculated without spin–orbit coupling, which can shift them with such heavy atoms.", "The remaining notes are on the crystal's structure and ground state.", "In our tests on oxides, the gap in r²SCAN with a U missed measured ones by 0.5 eV on average, and was about as often too wide as too narrow.", "With spin–orbit coupling a gap in r²SCAN+U is usually too narrow, so it needn't be nearer the real one than the gap without.", "r²SCAN+U can choose the wrong magnetic order, or give one to a crystal that really has none."], "caution": "Some of these results are doubtful; see the notes after them.", "structure": {"cell": {"a": 9.579, "b": 5.626, "c": 9.733, "beta": 108.57}, "sites": [["Bi", "8f", 0.1338, 0.1976, 0.6324], ["Fe", "4c", 0.25, 0.25, 0], ["Fe", "4e", 0, 0.2482, 0.25], ["O", "8f", 0.0857, 0.1904, 0.0866], ["O", "8f", 0.1457, 0.0303, 0.8408], ["O", "8f", 0.154, 0.4668, 0.3671]], "relaxed_in": "r²SCAN+U (U = 2.5 eV on Fe)", "starting_structure": "a calculated one from the Alexandria database"}, "values": {"conductivity_W_per_m_K": 1.9, "conductivity_by_axis_W_per_m_K": {"a": 2.0, "b": 1.7, "c": 1.9}, "principal_conductivities_W_per_m_K": [1.7, 1.9, 2.1], "isotopically_pure_conductivity_W_per_m_K": 1.9, "conductivity_in_100_nm_grains_W_per_m_K": 1.6, "conductivity_by_axis_within_one_100_nm_grain_W_per_m_K": {"a": 1.7, "b": 1.5, "c": 1.6}, "frequency_below_which_heat_is_carried_in_100_nm_grains_cm-1": {"50%": 67, "90%": 295}, "percent_of_heat_by_the_lowest_three_branches_in_100_nm_grains": 45, "lattice_thermal_diffusivity_mm2_per_s": 0.69, "isochoric_heat_capacity_MJ_per_m3_K": 2.74, "heat_carriers": {"median_free_path_nm": 6.7, "median_speed_km_per_s": 2.0, "median_lifetime_ps": 4.4, "percent_of_heat_capacity_that_carries_half_the_heat": 0.95}, "frequency_below_which_heat_is_carried_cm-1": {"50%": 50, "90%": 268}, "percent_of_heat_by_frequency_cm-1": {"0 to 50": 50, "50 to 100": 19, "100 to 150": 7, "150 to 200": 6, "200 to 250": 6, "250 to 300": 4, "300 to 350": 2, "350 to 400": 2, "over 400": 5}, "percent_of_heat_by_branch": {"1": 13, "2": 31, "3": 12, "4": 3, "5": 2, "6": 1, "7 to 60": 39}, "modes_that_carry_the_most_heat": [{"branch": 2, "at": "q = (1/5, 0, −1/5)", "equivalent_wavevectors": 2, "frequency_cm-1": 25, "speed_km_per_s": 2.8, "lifetime_ps": 61, "percent_of_heat": 5.8}, {"branch": 2, "at": "q = (0, 1/7, 0)", "equivalent_wavevectors": 2, "frequency_cm-1": 24, "speed_km_per_s": 2.7, "lifetime_ps": 28, "percent_of_heat": 3.2}, {"branch": 3, "at": "q = (0, 0, 1/5)", "equivalent_wavevectors": 2, "frequency_cm-1": 39, "speed_km_per_s": 4.8, "lifetime_ps": 11, "percent_of_heat": 3.1}, {"branch": 1, "at": "q = (1/5, 0, 0)", "equivalent_wavevectors": 2, "frequency_cm-1": 19, "speed_km_per_s": 2.5, "lifetime_ps": 38, "percent_of_heat": 3.0}, {"branch": 2, "at": "q = (0, 0, 1/5)", "equivalent_wavevectors": 2, "frequency_cm-1": 19, "speed_km_per_s": 2.6, "lifetime_ps": 35, "percent_of_heat": 2.9}, {"branch": 3, "at": "q = (1/5, 0, 0)", "equivalent_wavevectors": 2, "frequency_cm-1": 38, "speed_km_per_s": 4.4, "lifetime_ps": 11, "percent_of_heat": 2.6}, {"branch": 2, "at": "q = (0, 1/7, 1/5)", "equivalent_wavevectors": 4, "frequency_cm-1": 31, "speed_km_per_s": 2.4, "lifetime_ps": 17, "percent_of_heat": 2.4}, {"branch": 2, "at": "q = (1/5, 0, 0)", "equivalent_wavevectors": 2, "frequency_cm-1": 20, "speed_km_per_s": 2.6, "lifetime_ps": 29, "percent_of_heat": 2.4}], "heat_capacity_weighted_anharmonic_linewidth_percent_of_frequency": 4.8, "cubic_forces_at_classical_thermal_displacements_percent_of_harmonic": 15, "four_phonon_percent_of_heat_carrying_phonons_scattering": 19, "tunnelling_percent_of_conductivity": 31}, "measured": ["Measured on FeBiO3 (R3c): thermal conductivity 2.17 W/(m K) (295 K, optothermal Raman thermometry)."], "ground_state": {"method": "r²SCAN+U", "program": "dft", "energy_above_hull_meV_per_atom": 14, "magnetic_order": "ferrimagnetic"}, "notes_on_the_results": {"notes": ["The direction of the lowest principal value lies along b.", "The conductivity would be 23% higher without four-phonon scattering, and unchanged in the relaxation-time approximation.", "Our own correction for the longest sound waves, which phono3py's mesh samples poorly, gives 10% of the conductivity.", "The grains' walls are taken to scatter every phonon. The conductivity in grains includes 0.59 W/(m K) of tunnelling, which was calculated again with the walls' scattering added to the modes' widths. The values by axis within one grain include tunnelling.", "Tunnelling isn't calculated again for the mean values without four-phonon scattering and with one isotope of each element, but is held at 0.59 W/(m K).", "By the fitted force constants, the lowest optical mode at Γ is 46 cm⁻¹, with 75% of its kinetic energy on Bi and 21% on O (14% on O2); and the lowest mode of the waves that double the cell, at q = (0, 0, 1/2), is 36 cm⁻¹, moving the atoms mostly along a, with 85% of its kinetic energy on Bi. Under 40 cm⁻¹ the fit can be off by tens of cm⁻¹, and can hide a weak instability. A mode can be low because its atoms are heavy, so these shares needn't show which atom is held most loosely.", "At 300 K its phonons are strongly damped. Heat then also shifts their frequencies, which is left out, and can change the value by a third or more.", "A separate calculation of its harmonic spectrum, by frozen waves, found no imaginary mode at its own wavevectors.", "The remaining notes are on the crystal's structure and ground state.", "Another structure of this formula, a measured one (COD 2102909) in space group R3c, lies 11 meV per atom below the crystal.", "Its opposed Fe moments are equal, as in an antiferromagnet, and it counts as ferrimagnetic only because no symmetry relates their sites."]}, "run_times": {"this_property": ["Drawing of randomly displaced supercells: 2 s on 4 vCPUs (AMD EPYC).", "r²SCAN+U single point, 74 runs (spin-polarised): from 13 s (60 atoms, 6 k-points) to 1.9 min (100 atoms, 2×2×2 k-mesh) on 16 vCPUs, summing to 46 min.", "PBEsol+U single point (20 atoms, 32 k-points, spin-polarised): 17 s on 4 vCPUs (Intel Xeon).", "PBEsol+U single point (20 atoms, 192 k-points, spin-polarised): 15 s on 16 vCPUs (Intel Xeon).", "PBEsol+U relaxation (20 atoms, 32 k-points, spin-polarised, 6 steps): 12 s on 16 vCPUs (Intel Xeon).", "PBEsol+U single point with band energies, 3 runs (20 atoms, 192 k-points, spin-polarised): from 9 s (bands at 38 k-points) to 38 s (bands at 79 k-points) on 16 vCPUs, summing to 67 s.", "PBEsol+U DFPT permittivity and Born charges with their ground state (20 atoms, 64 k-points, further k-points of its own for the field's response, spin-polarised): 58 s on 16 vCPUs (Intel Xeon).", "phono3py and FourPhonon, phonon Boltzmann transport with three-phonon scattering and randomly sampled four-phonon processes, after a fit of force constants to given forces (20 atoms, 350 three-phonon q-points): 6.4 min on 16 vCPUs (AMD EPYC).", "Together these used 15 vCPU-hours."]}}